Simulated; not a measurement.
{"formula": "YTaRu2", "space_group": "Fm-3m", "property": "relaxed structure and formation energy", "method": {"name": "r²SCAN", "program": "dft", "known_error": "On alloys and other crystals with few anions or none in our tests, it missed measured formation enthalpies by 0.05 eV per atom and volumes by 1.5% on average. Its competing phases and elements may have used any of our builds. Put on one zero, their energies agreed within 0.13 meV per atom in nine of ten, but about one magnetic run in fifty ended in another state."}, "notes": ["A learned potential took the relaxation's first steps, and DFT finished it. No distortion of lower symmetry was looked for, except any that an order of spins or orbitals brings, so the crystal may be unstable against one.", "The values with spin–orbit coupling rest on a further run, with no atom moved. All the others leave it out.", "The hull is built from a list of measured and predicted phases of these elements, in the same method. Most of those were relaxed by a learned potential and then loosely by DFT, which in a few left the potential's cell as it was.", "In our tests the cohesive energies of 22 transition metals missed by 0.4 eV per atom on average, and a compound carries its elements' errors in proportion.", "The states at the Fermi level are averaged over about 0.1 eV.", "The formation energy is relative to hcp Y (ferromagnetic in r²SCAN, unlike the real metal; the moments lower that metal by about 40 meV per Y atom), bcc Ta and hcp Ru.", "The relaxed crystal is itself among the listed phases, one from the Materials Project."], "caution": "Some of these results are doubtful; see the notes after them.", "structure": {"cell": {"a": 6.511}, "sites": [["Y", "4a", 0, 0, 0], ["Ta", "4b", 0.5, 0.5, 0.5], ["Ru", "8c", 0.25, 0.25, 0.25]], "relaxed_in": "r²SCAN", "before_relaxation": {"source": "a calculated one from the Materials Project", "space_group": "Fm-3m", "cell": {"a": 6.518}, "sites": [["Y", "4a", 0, 0, 0], ["Ta", "4b", 0.5, 0.5, 0.5], ["Ru", "8c", 0.25, 0.25, 0.25]]}}, "values": {"formation_energy_eV_per_atom": -0.371, "energy_above_hull_meV_per_atom": 87, "cohesive_energy_eV_per_atom": 6.54, "band_gap_eV": 0.0, "states_at_fermi_level_per_eV_per_atom": 0.14, "unenhanced_sommerfeld_coefficient_mJ_per_K2_per_mol_of_atoms": 0.34, "density_g_per_cm3": 11.36, "volume_Å3_per_atom": 17.25, "magnetic_order": "none", "formation_energy_with_spin_orbit_eV_per_atom": -0.375, "band_gap_with_spin_orbit_eV": 0.0, "states_at_fermi_level_with_spin_orbit_per_eV_per_atom": 0.14, "dimensions_of_bonding": 3, "is_polar": false, "nearest_neighbours_Å": {"Ta–Ru": 2.82, "Y–Ru": 2.82}, "neighbours": {"Y": "8 Ru at 2.82 Å and 6 Ta at 3.26 Å", "Ta": "8 Ru at 2.82 Å and 6 Y at 3.26 Å", "Ru": "4 Y at 2.82 Å, 4 Ta at 2.82 Å and 6 Ru at 3.26 Å"}, "lowest_mixture_of_other_formulas": [{"formula": "Y2TaRu3", "space_group": "Cmmm", "share_of_atoms": 0.5, "formation_energy_eV_per_atom": -0.416, "structure_is_by_analogy": true}, {"formula": "YTa2Ru3", "space_group": "P4/mmm", "share_of_atoms": 0.5, "formation_energy_eV_per_atom": -0.456, "structure_is_from": "OQMD"}], "energy_above_that_mixture_meV_per_atom": 65}, "notes_on_the_results": {"notes": ["The crystal lies 87 meV per atom above another structure of this formula, one from OQMD in space group P4/mmm. That structure has a formation energy of −0.458 eV per atom and 17.6 Å³ per atom, and is listed with 4 atoms in its primitive cell. On its own mesh of k-points, that structure's gap is zero in r²SCAN.", "No lower state came from starting with parallel spins.", "It has no gap, as the valence and conduction bands overlap, by at least 0.34 eV.", "With spin–orbit coupling it has no gap, as the valence and conduction bands overlap by at least 0.29 eV. Without it there is none, as they overlap by at least 0.34 eV. The two overlaps come from different k-points, so a change in them needn't all be the coupling's."]}, "run_times": {"relaxation_and_ground_state": ["The learned potential PET-MAD, first guess at the structure, which DFT may not use (4 atoms): 11 s on 4 vCPUs (AMD EPYC).", "r²SCAN single point, 4 runs (4 atoms): from 4 s (8×8×8 k-mesh, light settings) to 14 s (8×8×8 k-mesh, spin-polarised, light settings) on 4 vCPUs, summing to 28 s.", "r²SCAN relaxation, 2 runs (4 atoms): 7 s (8×8×8 k-mesh, 5 steps) and 13 s (15×15×15 k-mesh, 4 steps) on 4 vCPUs (Intel Xeon).", "r²SCAN single point with band energies, 4 runs (4 atoms, 9×9×9 k-mesh): from 2 s (bands at 17 k-points) to 12 s (bands at 108 k-points) on 4 vCPUs, summing to 25 s.", "r²SCAN single point with density of states (4 atoms, 2,000 k-points): 7 s on 4 vCPUs (Intel Xeon 6975P-C).", "r²SCAN+SOC single point with density of states (4 atoms, 2,000 k-points): 32 s on 4 vCPUs (Intel Xeon Platinum 8259CL).", "r²SCAN+SOC single point with band energies (4 atoms, 2,000 k-points, bands at 11 k-points): 15 s on 4 vCPUs (Intel Xeon 6975P-C).", "Together these used 9.2 vCPU-minutes."]}}